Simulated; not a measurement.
{"formula": "CdAsSe2Cl", "space_group": "C2/m", "property": "refractive index and optical absorption", "method": {"name": "r²SCAN+rVV10 by independent particles, moved to HSE06's gap, without excitons, local fields, phonons or spin–orbit coupling", "program": "dft", "known_error": "In our tests on 54 crystals with direct gaps over 1.2 eV, it missed the refractive index measured below the gap by 3% on average, while Abbe numbers were about a quarter too high, and absorption near the edge was often only half the measured."}, "notes": ["Local fields would lower the index and the absorption most for light polarised perpendicular to its layers. In our tests on four layered semiconductors, that index less the one within the layers was 0.2 to 0.6 too high, so a large birefringence may be half the real one, and a small one many times too small or of the wrong sign.", "The onsets share the error of HSE06's gap. In our tests on 150 semiconductors to which it gave 1 to 4 eV, HSE06 missed the measured gap by 0.3 eV on average, and was up to about 1 eV too narrow in ionic ones.", "Coordinates of k are in the reciprocal axes of the conventional cell.", "The remaining notes are on the crystal's structure and ground state.", "The gap in r²SCAN+rVV10 is typically 20 to 30% too narrow, by our tests."], "caution": "Some of these results are doubtful; see the notes after them.", "values": {"refractive_index_at_long_wavelengths": 3.03, "electronic_permittivity": 9.2, "refractive_index_at_589_nm": 3.69, "refractive_index_at_589_nm_by_polarisation": {"at 34° from c": 2.77, "at 31° from a": 3.89, "along b": 4.24}, "birefringence_at_long_wavelengths": 0.805, "birefringence_at_589_nm": 1.468, "abbe_number": null, "onset_of_direct_absorption_at_1_per_μm_eV": 2.02, "onset_above_band_gap_eV": 0.48, "onset_of_direct_absorption_at_10_per_μm_eV": 2.43, "direct_absorption_at_589_nm_per_μm": 1.4, "efficiency_of_an_ideal_solar_cell_0.5_μm_thick_by_direct_absorption_percent": 18.5}, "structure": {"cell": {"a": 13.348, "b": 3.844, "c": 9.756, "beta": 92.65}, "sites": [["Cd", "2a", 0, 0, 0], ["Cd", "2c", 0, 0, 0.5], ["As", "4i", 0.2842, 0, 0.3242], ["Se", "4i", 0.1009, 0, 0.7484], ["Se", "4i", 0.3539, 0, 0.558], ["Cl", "4i", 0.385, 0, 0.9023]], "relaxed_in": "r²SCAN+rVV10", "starting_structure": "a guess, made by putting other elements into a structure that a learned potential had relaxed, and scaling its cell"}, "ground_state": {"method": "r²SCAN+rVV10", "program": "dft", "energy_above_hull_meV_per_atom": 51, "magnetic_order": "none"}, "notes_on_the_results": {"notes": ["Every transition is moved up by 0.41 eV, which makes the least direct gap 1.54 eV, as in HSE06. That is also its band gap.", "The transition across r²SCAN+rVV10's least direct gap, at the zone-boundary point k = (1, 0, 0), is forbidden or nearly so: its Kane energy 2|p|²/m is under 0.01 eV. The first transition at that point whose mean Kane energy is 1 eV or more lies 0.81 eV higher.", "Direct absorption that is under 1 per μm, but can still matter in a thick piece, begins at the least direct gap of 1.54 eV.", "Some polarisation reaches 1 per μm at 1.85 eV, and at 2.37 eV all of them do, a spread of 0.52 eV. The first polarisation lies along b and the last at 29° from c, 90° apart.", "Up to 9 eV, the mean ε₂, smoothed by 0.1 eV, has peaks of 12 at 2.8 eV and 16 at 3.6 eV.", "Light of 589 nm lies above the direct gap, so the index there is the real part of a complex one, which we haven't tested and which can change fast with the wavelength. The mean index rises by 0.8636 from 656 to 486 nm, for an Abbe number of 3.1, which doesn't count, since the crystal absorbs at or near those wavelengths.", "Sunlight (AM1.5G) offers 27.7 mA/cm² above the band gap of 1.54 eV, of which a film 500 nm thick on a mirror, with no reflection at its front, absorbs 16.4. With only the radiative loss of a perfect absorber with that gap, a film's efficiency would be 18.5%."]}, "run_times": {"this_property": ["HSE06 single point with band energies (10 atoms, 81 k-points, bands at 6 k-points): 55 s on 16 vCPUs (Intel Xeon).", "r²SCAN+rVV10 single point with independent-particle optics (10 atoms, 80 k-points, 40-point k-mesh for the optics, 120 bands, k·p interpolation between the k-points): 40 s on 4 vCPUs (AMD EPYC).", "r²SCAN+rVV10 single point with independent-particle optics (10 atoms, 80 k-points, 1 k-point for the optics, 16 empty bands): 50 s on 4 vCPUs (Intel Xeon).", "Together these used 21 vCPU-minutes."]}}